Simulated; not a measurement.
{"formula": "Ru2MnSi", "space_group": "Fm-3m", "property": "surface energy and work function", "of": {"face": "(1 1 0)", "termination": "Ru2MnSi, with Ru2MnSi at 2.08 Å beneath it as cut"}, "method": {"name": "r²SCAN on a slab", "program": "dft", "known_error": "In our r²SCAN tests on four faces of Fe and Ni, work functions were 0.25 to 1.0 eV too low, and Fe's mean surface energy matched measurement; other magnets' are untested."}, "notes": ["Those differ slightly, which adds to the error of any difference between the runs, and can by itself fail a check.", "The slab was started in the crystal's magnetic order, and no other was tried at the face.", "The surface stress is rough: in our test on one face of a metal, it went from 0.8 to 1.9 N/m with the mesh and the thickness.", "The moments are sizes, for each element's outermost atoms, however deep those lie. Each is within a sphere whose radius is about 0.4 of its atom's shortest bond, so a change in that bond at the face changes the value by that alone.", "The cut breaks 16.3 Mn–Si (2.94 Å), 16.3 Ru–Mn (2.55 Å), 16.3 Ru–Ru (2.93 to 2.95 Å) and 16.3 Ru–Si (2.54 Å) bonds per nm², for the two new faces together.", "The slab is bare and stoichiometric. A learned potential (PET-OMat) chose its cut and starting positions, from which r²SCAN relaxed it. A reconstruction may have been missed, and no other thickness was tried.", "The remaining notes are on the crystal's structure and ground state.", "r²SCAN can give a metal moments that are too large, or that the real one lacks, and can choose the wrong order."], "caution": "The crystal's structure or ground state is in some doubt; see the notes after the results.", "structure": {"cell": {"a": 5.883}, "sites": [["Ru", "8c", 0.25, 0.25, 0.25], ["Mn", "4a", 0, 0, 0], ["Si", "4b", 0.5, 0.5, 0.5]], "relaxed_in": "r²SCAN", "starting_structure": "a calculated one from the Materials Cloud three-dimensional crystals database, as copied in the data set Massive Atomic Diversity", "slab": {"atoms": 40, "thickness_A": 10.4, "surface_cell": {"a": 7.2, "b": 7.21, "gamma": 70.5}}}, "values": {"surface_energy_J_per_m2": 2.39, "work_function_eV": 4.65, "tensile_surface_stress_averaged_over_directions_N_per_m": 3.2, "outer_atoms_move_out_from_slab_middle_A": {"Ru": -0.1, "Mn": 0.15, "Si": -0.06}, "moment_within_spheres_of_topmost_atoms_μB": {"Mn": 3.8}, "their_moment_within_spheres_in_the_crystal_μB": {"Mn": 3.29}}, "ground_state": {"method": "r²SCAN", "program": "dft", "energy_above_hull_meV_per_atom": 0, "magnetic_order": "antiferromagnetic"}, "notes_on_the_results": {"notes": ["The remaining notes are on the crystal's structure and ground state.", "In its magnetic order, a distortion shifts atoms by up to 0.01 Å, which is averaged out in the structure that is given."]}, "run_times": {"this_property": ["The learned potential PET-OMat, first guess at the structure, which DFT may not use (8 atoms): 10 s on 4 vCPUs (Intel Xeon).", "The learned potential PET-OMat, screening and relaxations of candidate slabs, 3 runs (at most 96 atoms): from 20 s (1 face) to 60 s (7 faces) on 16 vCPUs, summing to 1.7 min.", "r²SCAN relaxation in a fixed cell, 4 runs (spin-polarised, cell with vacuum, 5 steps): from 25 s (16 atoms, 81 k-points) to 87 s (32 atoms, 45 k-points) on 16 vCPUs (AMD EPYC), summing to 4.2 min.", "r²SCAN single point, 8 runs (spin-polarised): from 20 s (8 atoms, 2,048 k-points) to 2.4 min (32 atoms, 104 k-points, cell with vacuum) on 16 vCPUs (AMD EPYC), summing to 8.2 min.", "r²SCAN relaxation in a fixed cell (16 atoms, 81 k-points, spin-polarised, cell with vacuum, 4 steps): 83 s on 16 vCPUs (AMD EPYC).", "r²SCAN single point (16 atoms, 169 k-points, spin-polarised, cell with vacuum): 54 s on 16 vCPUs (AMD EPYC).", "Together these used 4.4 vCPU-hours.", "These runs were for 5 cuts of its faces together."]}}